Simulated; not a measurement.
{"formula": "MgCd2O3", "space_group": "P-3m1", "property": "electric field gradients and quadrupole couplings", "method": {"name": "r²SCAN", "program": "dft", "known_error": "In our tests on 74 crystals, 83 quadrupole couplings of various elements lay typically 10% from the measured ones, and within 25% four times in five, though small ones can be far off."}, "notes": ["The gradients are for atoms at rest. Vzz is the tensor's principal value of largest size. A coupling is the size of eQVzz/h, for the isotope's tabulated quadrupole moment Q (Stone, IAEA, INDC(NDS)-0833, 2021). A site's number counts its element's sites in the structure's order.", "The remaining notes are on the crystal's structure and ground state.", "The gap of an oxide of Zn, Cd, In or tetravalent Sn in r²SCAN is often half the real one."], "structure": {"cell": {"a": 3.197, "c": 8.001}, "sites": [["Mg", "1a", 0, 0, 0], ["Cd", "2d", "1/3", "2/3", 0.3234], ["O", "1b", 0, 0, 0.5], ["O", "2d", "1/3", "2/3", 0.858]], "relaxed_in": "r²SCAN", "starting_structure": "a calculated one from the Open Quantum Materials Database"}, "values": {"sites": {"Mg": {"Vzz_1e21_V_per_m2": 0.71, "asymmetry": 0.0, "Vzz_axis": "along c", "isotope": "25Mg", "quadrupole_coupling_size_MHz": 3.42, "highest_NQR_line_MHz": 1.02}, "Cd": {"Vzz_1e21_V_per_m2": -3.14, "asymmetry": 0.0}, "O1": {"Vzz_1e21_V_per_m2": 2.08, "asymmetry": 0.0, "isotope": "17O", "quadrupole_coupling_size_MHz": 1.29, "highest_NQR_line_MHz": 0.386}, "O2": {"Vzz_1e21_V_per_m2": 0.38, "asymmetry": 0.0, "isotope": "17O", "quadrupole_coupling_size_MHz": 0.238, "highest_NQR_line_MHz": 0.071}}}, "ground_state": {"method": "r²SCAN", "program": "dft", "energy_above_hull_meV_per_atom": 52, "magnetic_order": "none"}, "run_times": {"this_property": ["r²SCAN single point with electric field gradients (6 atoms, 576 k-points): 4 s on 4 vCPUs (AMD EPYC)."]}}